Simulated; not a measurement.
{"formula": "Li6HfZr2N6", "space_group": "P-31m", "property": "band gap", "method": {"name": "HSE06, without phonons or spin–orbit coupling, but for the values that name the coupling", "program": "dft", "known_error": "In our tests on 150 semiconductors to which it gave 1 to 4 eV, HSE06 missed the measured gap by 0.3 eV on average, and was up to about 1 eV too narrow in ionic ones."}, "notes": ["HSE06's band edges were sought on its k-mesh, at points where the ground state's bands lie at or near their edges, and where its own levels pointed to a narrower gap. So a place that symmetry doesn't fix is usually taken from those bands, and is only rough.", "The change that spin–orbit coupling makes to the gap is from HSE06 made self-consistent with it.", "Coordinates of k are in the reciprocal axes of the conventional cell."], "structure": {"cell": {"a": 5.659, "c": 5.426}, "sites": [["Li", "6k", 0.3331, 0, 0.384], ["Hf", "1a", 0, 0, 0], ["Zr", "2c", "1/3", "2/3", 0], ["N", "6k", 0.3312, 0, 0.7774]], "relaxed_in": "r²SCAN", "starting_structure": "a calculated one, made by putting other elements into a structure from the Materials Project or the Crystallography Open Database and relaxing it with the learned potential PET-OMat"}, "values": {"band_gap_eV": 2.81, "gap_type": "indirect", "valence_top_at": "Γ", "conduction_bottom_at": "L", "least_direct_gap_eV": 3.44, "least_direct_gap_at": "near k = (0.46, 0, 0)", "band_gap_with_spin_orbit_eV": 2.78, "least_direct_gap_with_spin_orbit_eV": 3.44}, "ground_state": {"method": "r²SCAN", "program": "dft", "energy_above_hull_meV_per_atom": 1, "band_gap_eV": 2.16, "band_gap_with_spin_orbit_eV": 2.14, "magnetic_order": "none"}, "run_times": {"this_property": ["HSE06 single point with band energies, 2 runs (15 atoms): 10 s (3×3×3 k-mesh, bands at 2 k-points) and 16 s (80 k-points, bands at 3 k-points) on 16 vCPUs (Intel Xeon 6975P-C).", "HSE06+SOC single point with band energies (15 atoms, 3×3×3 k-mesh, bands at 2 k-points): 42 s on 16 vCPUs (AMD EPYC).", "Together these used 18 vCPU-minutes."]}}